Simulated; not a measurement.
{"formula": "HoMoO4F", "space_group": "P2_1/c", "property": "orbital make-up of the electronic states", "method": {"name": "r²SCAN, with Löwdin's projections of the states", "program": "our DFT code", "known_error": "In our tests on 61 crystals, our DFT code and VASP agreed within 0.05 eV on a centre and 1 point on a share nine times in ten, but another choice of orbitals often changes a share by 10 to 60% of itself, and typically moves a centre by 0.1 eV, or by 0.3 for an early metal's d and 0.7 for a metal's p."}, "notes": ["Our DFT code projects the states on free atoms' orbitals, made orthogonal by Löwdin's method, and our own script averages over energy, so counts and shares are approximate.", "A shell's centre is the mean energy of the middle 80% of its filled states, over all its element's atoms, and its marks are the means around their 10% and 90% points. Its count includes its share of the bonds, so a formally empty shell has one too.", "What a shell has below the lowest energy that is counted, as in the 2s bands of N, O and F, is left out, so its count can be short.", "Energies are from the valence-band top, and states are counted down to −12 eV. A shell may have gaps between its marks, so its centre is a mean and needn't be a level. Weight in a distant band can pull a mark far out, and the centre too.", "The shares of the highest filled and the lowest empty state are means over any states that are degenerate with them. Those within 0.3 eV can differ, since a flatter band nearby can outweigh that state.", "The rest of the states lies in shells that aren't named, such as most elements' outer s, or in no orbital, as between the atoms. Most metals' empty p shells aren't projected on, so their neighbours' counts and shares take in part of that weight.", "The d shell of Ho is wide enough to take in part of the neighbours' states, so its weight in the filled states can be too high.", "The remaining notes are on the crystal's structure and ground state.", "Ho is calculated as trivalent, with its 4f electrons held in the core, so their moment and levels are left out. Its PAW file is pslibrary's, regenerated with an added f projector that was set by agreement with VASP.", "The gap in r²SCAN is usually too narrow, but the 4f levels that are left out, above all Pr's and Tb's, can really lie inside a wide gap, and make the real one narrower still."], "values": {"filled_shells": {"Ho 5d": {"electrons_per_atom": 1.1, "centre_eV": -3.01, "lower_mark_eV": -4.3, "upper_mark_eV": -1.0}, "Mo 4d": {"electrons_per_atom": 3.4, "centre_eV": -3.67, "lower_mark_eV": -4.4, "upper_mark_eV": -2.4}, "O 2p": {"electrons_per_atom": 4.7, "centre_eV": -1.94, "lower_mark_eV": -4.1, "upper_mark_eV": -0.4}, "F 2p": {"electrons_per_atom": 5.6, "centre_eV": -2.44, "lower_mark_eV": -3.8, "upper_mark_eV": -1.1}}, "shares_within_0.3_eV_of_the_valence_band_top_percent": {"O 2p": 95, "F 2p": 2, "Mo 4d": 1, "Ho 5d": 1, "the rest": 2}, "shares_within_0.3_eV_of_the_conduction_band_bottom_percent": {"Mo 4d": 56, "O 2p": 30, "Ho 5d": 9, "the rest": 4}, "shares_of_the_highest_filled_state_percent": {"O 2p": 97, "Mo 4d": 1, "the rest": 2}, "shares_of_the_lowest_empty_state_percent": {"Mo 4d": 57, "O 2p": 25, "Ho 5d": 13, "the rest": 4}}, "structure": {"cell": {"a": 5.178, "b": 12.224, "c": 6.613, "beta": 113.17}, "sites": [["Ho", "4e", 0.1387, 0.0509, 0.3005], ["Mo", "4e", 0.4222, 0.1435, 0.8709], ["O", "4e", 0.1914, 0.0652, 0.9622], ["O", "4e", 0.2613, 0.6536, 0.4051], ["O", "4e", 0.3081, 0.2226, 0.2942], ["O", "4e", 0.4968, 0.0691, 0.6633], ["F", "4e", 0.0436, 0.5985, 0.9623]], "relaxed_in": "r²SCAN", "starting_structure": "a calculated one from the Materials Project"}, "ground_state": {"method": "r²SCAN", "program": "our DFT code", "energy_above_hull_meV_per_atom": 0, "magnetic_order_without_4f_moments": "none"}, "run_times": {"this_property": ["Our DFT code, r²SCAN single point with density of states (28 atoms, 72 k-points, 540-point k-mesh for the density of states): 1.7 min on 16 vCPUs (AMD EPYC)."]}}